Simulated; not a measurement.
{"formula": "CdZr4(PO4)6", "space_group": "R-3", "property": "Bader charges", "method": {"name": "r²SCAN, with Bader's analysis of the density", "program": "our DFT code", "known_error": "In our tests on over 100 crystals, our DFT code's and VASP's mean charges of an element differed by 0.01 e in the median, and by about 0.3 e at most, in perchlorates, where our DFT code's match a calculation with all the electrons."}, "notes": ["A Bader charge is not an oxidation state: in a salt it's usually smaller, and in an alloy it also counts how the atoms share the space.", "Our own script averages the atoms' charges, and gives any maximum of the density on a bond between two like atoms of a non-metal or metalloid to those atoms.", "The remaining notes are on the crystal's structure and ground state.", "The gap in r²SCAN is typically 20 to 30% too narrow, by our tests."], "structure": {"cell": {"a": 8.901, "c": 22.205}, "sites": [["Cd", "3a", 0, 0, 0], ["Zr", "6c", 0, 0, 0.1479], ["Zr", "6c", 0, 0, 0.3643], ["P", "18f", 0.0113, 0.2936, 0.7463], ["O", "18f", 0.0123, 0.1974, 0.8037], ["O", "18f", 0.0259, 0.202, 0.6909], ["O", "18f", 0.028, 0.208, 0.4133], ["O", "18f", 0.0245, 0.8379, 0.9196]], "relaxed_in": "r²SCAN", "starting_structure": "a calculated one from the Materials Project"}, "values": {"mean_charges_e": {"Cd": 1.46, "Zr": 2.82, "P": 3.91, "O": -1.51}, "mean_basin_volumes_Å3": {"Cd": 16.9, "Zr": 10.1, "P": 2.8, "O": 16.9}}, "ground_state": {"method": "r²SCAN", "program": "our DFT code", "energy_above_hull_meV_per_atom": 0, "magnetic_order": "none"}, "notes_on_the_results": {"notes": ["The basins leave out 6% of the cell, where the density is under 0.001 electrons per bohr³."]}, "run_times": {"this_property": ["Our DFT code, r²SCAN single point with Bader charges (35 atoms, 98 k-points): 22 s on 16 vCPUs (AMD EPYC)."]}}